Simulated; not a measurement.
{"fragment": "BHN(C(CH3)(NCH(CH3)2))(CH(CH3)2)", "formula": "BC8H18N2", "face": "Co(0001)", "about": "Part of a network of reactions for the thermal atomic layer deposition of Co on itself. The slab was cut from the crystal at rev-vdW-DF2's lattice (a = 2.478, c = 4.003 Å), and is 6.0 Å thick, with its lowest 50% of atoms held. It's a magnet in rev-vdW-DF2, with up to 1.7 μB on an atom, and the learned potentials that proposed its structures take no spin. In rev-vdW-DF2's tests of this slab with Cl, CO and an adatom, a finer k-mesh than the energies' moved an energy of adsorption by up to 0.02 eV (1.2%), a wider cell (where the site was the same) by 0.01 eV (0.7%), and more held layers by 0.02 eV (0.9%), where the percentages are of those energies' mean size. r²SCAN+rVV10 makes the clean slab a stronger magnet than rev-vdW-DF2 does (1.80 μB an atom against 1.67), and can stand apart on it: counted from CH₄ and H₂, it puts a C atom 0.67 eV higher, against at most 0.13 on the pure metals without spin.", "method": "Plane-wave PAW DFT. rev-vdW-DF2 made the structures and vibrations, from starts that learned potentials proposed, and r²SCAN+rVV10, optB88-vdW and RPBE are single points on those structures. optB88-vdW is close kin to rev-vdW-DF2, so their agreement shows little, and RPBE has no dispersion, so it binds large fragments too weakly. A star marks what is adsorbed. Each fragment is alone in its cell on a clean face, where a film that grows is crowded and rough. Energies are electronic, with no zero-point energy unless they say so. The slab is Co100, with its lowest 50 atoms held, in a cell of 1.33 nm² by 25 Å, with a dipole correction. Its k-mesh is 2×2 shifted for structures and 2×2 shifted for energies, which are extrapolated from a Gaussian smearing of 0.2 eV. Each energy had a search for lower electronic states. rev-vdW-DF2's also tested for a magnet, and the other methods have spin only where it found one. Free molecules and solids were relaxed in rev-vdW-DF2 too, in cells and meshes of their own, and each method has one cutoff for them and the slab. Atoms count as bonded within 1.22 times the sum of their covalent radii plus 0.1 Å, and hollows of different stacking aren't told apart. Wavenumbers are with the slab held still, so by the reduced mass the stretch of a bond to one of its atoms is too low, by up to about half where that atom is much the lighter.", "search": "The learned potential PET-MAD relaxed 112 starts, which were made by docking it at random sites. It then tried 96 changes to the lowest. Another learned potential relaxed 144 more starts. DFT relaxed 4 of the proposed structures.", "known_errors": ["Against 9 binding energies of H, O and small molecules on Ru, Rh and Ir, derived from measurements, the mean absolute error was 0.33 eV (29% of the mean size) in rev-vdW-DF2, 0.49 (43%) in r²SCAN+rVV10, 0.33 (29%) in optB88-vdW and 0.29 (25%) in RPBE. In rev-vdW-DF2, all of them were too strong. RPBE's error is mostly that of NH₃ and two alkanes, which it binds too weakly or not at all. In rev-vdW-DF2, 7 differences between them of over 0.2 eV (0.61 on average) were 25% off, and 100% had the right sign. So rev-vdW-DF2 missed our pass mark (0.2 eV and 25%, with differences under 50% off and 85% right in sign). Trends between faces are barely tested. No measured case had a halogen, a precursor or a large ligand, or was on Mo or a compound.", "A random 75 early fragments were searched again, about three times as hard and from another seed. In rev-vdW-DF2 that found a state over 0.1 eV lower (3% of a mean formation energy) in 6 of them, by at most 0.8 eV. The larger ones among them had had about 50 to 65 starts on PET-MAD, where later ones have 112."], "first_starts_that_became_something_else_on_PET-MAD": {"BN(C(CH3)(NCH(CH3)2))(CH(CH3)2)* + H*": 18, "cyclo[BHC(CH3)(NCH(CH3)2)N(CH(CH3)2)]*": 3, "BHN(C(CH2)(NCH(CH3)2))(CH(CH3)2)* + H*": 2, "cyclo[BHN(CH(CH3)2)C(CH3)N(CH(CH3)2)]*": 2, "others": 5}, "formation_energy_eV": {"reaction": "BH3(g) + 2 NH3(g) + 8 CH4(g) → BHN(C(CH3)(NCH(CH3)2))(CH(CH3)2)* + 11.5 H2(g)", "rev-vdW-DF2": 3.43, "r²SCAN+rVV10": 4.21, "optB88-vdW": 3.38, "RPBE": 7.24, "range": "3.86 eV, 85% of their mean size (0.83 eV without RPBE)", "signs": "agree"}, "in_rev-vdW-DF2": {"bonded": "B to 3 Co; H to 1 Co; N to 1 Co", "bonds_to_the_slab_Å": {"B1–Co(s)": [1.89, 2.08, 2.09], "H2–Co(s)": [1.54], "N9–Co(s)": [2.03]}, "own_bonds_Å": {"B1–H2": 1.43, "B1–N3": 1.46, "N3–C4": 1.36, "C4–C5": 1.5, "C4–N9": 1.32, "N9–C10": 1.48, "C10–C12": 1.53, "C10–C16": 1.53, "N3–C20": 1.49, "C20–C22": 1.53, "C20–C26": 1.52}, "bader_charge_e": -0.18, "bader_charges_e": {"B1": 0.78, "N3": -1.42, "C4": 0.99, "C5": 0.02, "N9": -1.08, "C10": 0.32, "C12": 0.01, "C16": 0.02, "C20": 0.34, "C22": 0.02, "C26": 0.01}, "work_function_eV": {"clean": 5.22, "with_it": 3.71}, "d_band_centre_of_the_bonded_atoms_when_clean_eV": -1.39, "moment_of_the_cell_μB": {"clean": 165.6, "with_it": 163.62}, "largest_move_of_a_slab_atom_Å": 0.48, "wavenumbers_cm-1": "52 56 71 79 100 115 135 148 154 162 172 202 224 237 267 288 292 320 339 373 390 406 416 437 487 492 541 590 665 767 774 865 891 897 902 927 932 964 996 1006 1048 1072 1103 1114 1117 1151 1165 1205 1220 1295 1323 1344 1348 1349 1353 1367 1369 1381 1418 1418 1422 1423 1425 1436 1439 1443 1447 1461 1511 1843 2606 2904 2918 2929 2933 2956 2967 2984 2989 2995 2997 3002 3009 3010 3011 3018 3145", "poses_and_their_eV_above_it_on_the_structures_mesh": [["B to 3 Co; H to 1 Co; N to 1 Co", 0.0], ["B to 3 Co; H to 1 Co; N to 1 Co; C to 1 Co; N to 2 Co", 0.0], ["B to 3 Co; H to 1 Co; N to 1 Co", 0.02], ["B to 3 Co; H to 1 Co; N to 1 Co; C to 1 Co; N to 2 Co", 0.04]], "structure_Å": "B1 0.00 0.00 1.49; H2 1.32 0.55 1.51; N3 -0.39 -0.07 2.90; C4 -0.72 -1.33 3.31; C5 -1.04 -1.54 4.77; H6 -1.94 -0.98 5.05; H7 -1.19 -2.58 5.02; H8 -0.21 -1.16 5.39; N9 -0.71 -2.28 2.39; C10 -0.99 -3.69 2.76; H11 -0.97 -4.24 1.78; C12 -2.39 -3.96 3.32; H13 -2.47 -3.84 4.41; H14 -2.66 -5.01 3.09; H15 -3.14 -3.32 2.83; C16 0.15 -4.35 3.53; H17 -0.02 -5.43 3.58; H18 0.27 -3.96 4.55; H19 1.10 -4.19 2.99; C20 -0.54 1.11 3.79; H21 -0.38 0.76 4.82; C22 -1.96 1.68 3.68; H23 -2.13 2.08 2.67; H24 -2.73 0.91 3.87; H25 -2.10 2.49 4.41; C26 0.51 2.18 3.51; H27 0.37 2.64 2.52; H28 1.53 1.77 3.55; H29 0.41 2.98 4.26; Co(s) -0.25 -1.80 0.47; Co(s) -1.43 0.35 0.01; Co(s) 1.10 0.36 -0.01"}, "doubts": ["Some of these results are doubtful; see the notes after them."], "notes_on_the_results": {"doubts": ["It changes the cell's moment by -2.0 μB in rev-vdW-DF2, but by +0.4 in r²SCAN+rVV10, so their magnetic states may differ."]}, "run_times": ["a search for a fragment's poses with the learned potential PET-MAD (129 atoms): 961 s on 16 vCPUs (AMD EPYC).", "relaxations with a learned potential, and not DFT (129 atoms): 25 s on one shared H100.", "rev-vdW-DF2 relaxation of a slab, 5 runs (100 to 129 atoms): 225 to 1,473 s each on 16 vCPUs (AMD EPYC, Intel Xeon).", "rev-vdW-DF2 single point on a slab, with a search for lower electronic states, 4 runs (100 to 129 atoms): 349 to 1,013 s each on 16 vCPUs (AMD EPYC, Intel Xeon).", "r²SCAN+rVV10 single point on a slab, with a search for lower electronic states, 2 runs (100 to 129 atoms): 782 to 836 s each on 16 vCPUs (AMD EPYC, Intel Xeon).", "optB88-vdW single point on a slab, with a search for lower electronic states, 2 runs (100 to 129 atoms): 289 to 464 s each on 16 vCPUs (AMD EPYC, Intel Xeon).", "RPBE single point on a slab, with a search for lower electronic states, 2 runs (100 to 129 atoms): 297 to 627 s each on 16 vCPUs (AMD EPYC, Intel Xeon).", "rev-vdW-DF2 force constants of an adsorbate by finite differences in the DFT code, 5 runs (129 atoms): 2,026 to 3,007 s each on 16 vCPUs (AMD EPYC, Intel Xeon)."]}